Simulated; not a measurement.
{"formula": "C10H18CaCl2F2N2O4", "space_group": "P2_1", "property": "band gap under pressure", "method": {"name": "r²SCAN+rVV10, from cells of slightly less and more volume with the shape and atoms relaxed, at 0 K", "program": "dft", "known_error": "In our tests of r²SCAN on nine mostly stiff crystals without moments, the gap's dE/d ln V was on average 1.0 eV from the measured one and its dE/dP 7 meV per GPa, though a soft crystal's error per GPa can be many times that."}, "notes": ["The remaining notes are on the crystal's structure and ground state.", "The gap in r²SCAN+rVV10 is typically 20 to 30% too narrow, by our tests."], "caution": "Some of these results are doubtful; see the notes after them.", "structure": {"cell": {"a": 5.842, "b": 8.927, "c": 16.138, "beta": 97.94}, "sites": [["Ca", "2a", 0.0452, -0.0089, 0.1165], ["C", "2a", 0.0167, 0.4752, 0.5716], ["C", "2a", 0.1121, 0.9946, 0.5015], ["C", "2a", 0.1781, 0.6834, 0.6664], ["C", "2a", 0.2492, 0.8151, 0.8377], ["C", "2a", 0.2267, 0.5656, 0.601], ["C", "2a", 0.3113, 0.4531, 0.3099], ["C", "2a", 0.4432, 0.8133, 0.7829], ["C", "2a", 0.4898, 0.9625, 0.7417], ["C", "2a", 0.4276, 0.4741, 0.6473], ["C", "2a", 0.4647, 0.0758, 0.2837], ["O", "2a", 0.1716, 0.6941, 0.8599], ["O", "2a", 0.2782, 0.0543, 0.2387], ["O", "2a", 0.2949, 0.1175, 0.038], ["O", "2a", 0.3048, 0.8039, 0.0885], ["N", "2a", 0.1711, 0.9456, 0.8602], ["N", "2a", 0.3965, 0.6941, 0.7217], ["H", "2a", -0.0401, 0.3929, 0.6137], ["H", "2a", 0.0474, 0.947, 0.8988], ["H", "2a", 0.0415, 0.6462, 0.7017], ["H", "2a", 0.1291, 0.7917, 0.6381], ["H", "2a", 0.224, 0.0465, 0.8405], ["H", "2a", 0.2736, 0.7013, 0.0699], ["H", "2a", 0.1517, 0.4214, 0.2704], ["H", "2a", 0.3057, 0.224, 0.0261], ["H", "2a", 0.4286, 0.0691, 1.0197], ["H", "2a", 0.3326, 1.0028, 0.7034], ["H", "2a", 0.2854, 0.6239, 0.5482], ["H", "2a", 0.2825, 0.5617, 0.3377], ["H", "2a", 0.4628, 0.8031, 0.1184], ["H", "2a", 0.3668, 0.3748, 0.6775], ["H", "2a", 0.3451, 0.3712, 0.3604], ["H", "2a", 0.4454, 0.9391, 0.3921], ["H", "2a", 0.4014, 0.2792, 0.1755], ["H", "2a", 0.5331, 0.0452, 0.7913], ["Cl", "2a", 0.2032, 0.2928, 0.8073], ["Cl", "2a", 0.2618, 0.4658, 0.0287], ["F", "2a", 0.0719, 1.0907, 0.5602], ["F", "2a", 0.3054, 0.9198, 0.5275]], "relaxed_in": "r²SCAN+rVV10", "starting_structure": "a measured one from the Crystallography Open Database"}, "values": {"gap_slope_with_pressure_meV_per_GPa": null, "gap_slope_with_log_volume_eV": null, "least_direct_gap_slope_with_log_volume_eV": null, "hydrostatic_bulk_modulus_GPa": null}, "ground_state": {"method": "r²SCAN+rVV10", "program": "dft", "energy_above_hull_meV_per_atom": 206, "band_gap_eV": 5.16, "magnetic_order": "none"}, "notes_on_the_results": {"notes": ["Under pressure the structure rearranges, with atoms moving by up to 0.34 Å, so the numbers that follow may be far off, and don't count as results. With 2% less and more volume (steps of 0.02 in ln V), and the shape and atoms relaxed, the pressure changes by +0.15 and −0.12 GPa, which is a bulk modulus of 6.7 GPa. Each 1% of volume changes a by 0.27%, b by 0.16% and c by 0.61%, and the angles too. The r²SCAN+rVV10 gap changes by −4 meV when squeezed and by +11 meV when stretched, so dE/d ln V is 0.36 eV and dE/dP is −53.8 meV per GPa. The least direct gap changes by −4 meV when squeezed and by +13 meV when stretched. Those make no single slope. The squeezed side alone gives a dE/d ln V of 0.19 eV and the stretched side 0.65, and neither counts as a result.", "Its elastic constants didn't settle whether the structure is mechanically stable, and these results are for it with its symmetry kept.", "The remaining notes are on the crystal's structure and ground state.", "The crystal's relaxation moved far from the starting structure.", "Its volume ends 8% smaller than in the measured structure from which it began. The calculation leaves out thermal and zero-point expansion."]}, "run_times": {"this_property": ["r²SCAN+rVV10 relaxation in a fixed cell, 9 runs (78 atoms, 60 k-points): from 54 s (1 step) to 5.6 min (11 steps) on 16 vCPUs (AMD EPYC), summing to 29 min.", "r²SCAN+rVV10 single point with band energies, 3 runs (78 atoms, 12 k-points, bands at 36 k-points): 38 to 41 s each on 16 vCPUs (AMD EPYC), summing to 2.0 min.", "Together these used 8.3 vCPU-hours."]}}